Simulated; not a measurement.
{"material": "MnZn on ZnO(0001)", "family": "contacts to zinc oxide and gallium oxide", "design": {"semiconductor": "ZnO", "face": "(0001)", "contact": "MnZn"}, "method": "Our DFT code. The contact is strained by up to 7% to fit the semiconductor's face, in up to eight orientations. For each, the learned potential PET-MAD searches where the two crystals end and how their outer atoms lie. Cells are ranked by its interface energy plus its energy for straining 1 nm of the contact. The lowest four, of those within 0.4 J/m² of the lowest, are relaxed in r²SCAN with PAW at 480 eV. Each alternates semiconductor and contact, with no vacuum and two interfaces, which are searched separately. Unless the face is polar, its barrier is the mean of the two. The electrostatic potential in the semiconductor's middle places the bulk's HSE06 band edges against r²SCAN's Fermi level, and the result is the mean over the cells. A cell's k-mesh is shifted to leave out the zone's centre and its other high-symmetry points, so that r²SCAN's narrow gap holds the Fermi level back less. VASP supplied the edges' small steps from the k-mesh to the true extrema, and the valence edge's rise by spin–orbit coupling.", "check_against_measurements": {"summary": "This method failed its comparison with measurements on such contacts. Against published electron barriers of 28 contacts on ZnO and β-Ga₂O₃, it was 0.57 eV off (root mean square), and 0.28 eV too low on average. The difference between two contacts was 0.75 eV off, which is worse than the 0.25 eV of predicting none, as it makes barriers vary with the metal far more than measured ones do. Compounds and interface energies are unchecked. That comparison came before the search was made to favour stoichiometric faces, and a rerun of most of its cases was still worse than predicting none. The calculated gaps of ZnO and β-Ga₂O₃ are only 2.50 and 4.19 eV, against a measured 3.35 (as quoted in Allen's thesis, University of Canterbury, 2008) and 4.88 (as quoted by Mock et al., Physical Review B 96, 245205, 2017), so hole barriers are probably too low. So these values are this method's, and aren't known to be a real contact's.", "properties": {}}, "no_result": "1 of its 1 cells gave no result, as their electrons didn't reach self-consistency, their distances or energies were impossible, or their runs were lost.", "run_times": ["structure search with the learned potential PET-MAD (182 atoms): 1,076 s on 16 vCPUs (Intel Xeon)."]}